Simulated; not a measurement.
{"formula": "PtCrO4", "space_group": "I4_1md", "property": "magnetic ordering temperature, exchange couplings and magnons", "method": {"name": "r²SCAN linear response, with a classical Monte Carlo", "program": "The DFT code and UppASD 6.0.2"}, "notes": ["The spins are turned slightly, with all the electrons free to relax, and the energy is mapped on E = −Σ J e·e over pairs of unit vectors, so a positive J favours parallel spins.", "The Curie–Weiss temperature is much rougher than an ordering temperature, and can have the wrong sign where couplings compete.", "A coupling's neighbours are the number of such pairs that an atom of its first site has, on average.", "The values leave out spin–orbit coupling.", "The remaining notes are on the crystal's structure and ground state.", "Without a U, r²SCAN can turn an insulating oxide or halide with moments into a metal.", "r²SCAN can give a metal moments that are too large, or that the real one lacks, and can choose the wrong order."], "caution": "Some of these results are doubtful; see the notes after them.", "values": {"curie_temperature_K": 306, "mean_field_temperature_K": 416, "curie_weiss_temperature_K": 416, "model_keeps_the_order": true, "magnon_bandwidth_meV": 176, "spin_wave_stiffness_meV_Å2": 309, "exchange_stiffness_pJ_per_m": 4.1, "mean_spins_with_what_they_induce_μB": {"Cr": 2.0}, "chief_couplings": [{"pair": "Cr–Cr", "distance_Å": 3.51, "neighbours": 4, "J_meV": 20.7}, {"pair": "Cr–Cr", "distance_Å": 5.42, "neighbours": 8, "J_meV": 1.1}, {"pair": "Cr–Cr", "distance_Å": 5.56, "neighbours": 4, "J_meV": 1.4}, {"pair": "Cr–Cr", "distance_Å": 6.09, "neighbours": 2, "J_meV": 3.4}, {"pair": "Cr–Cr", "distance_Å": 6.33, "neighbours": 2, "J_meV": 1.4}, {"pair": "Cr–Cr", "distance_Å": 6.33, "neighbours": 2, "J_meV": 0.3}]}, "structure": {"cell": {"a": 6.335, "c": 6.086}, "sites": [["Pt", "4a", 0, 0, 0], ["Cr", "4a", 0, 0, 0.4927], ["O", "8b", 0, 0.3031, 0.5043], ["O", "8b", 0, 0.3096, 0.99]], "relaxed_in": "r²SCAN", "starting_structure": "a calculated one, made by putting other elements into a structure from the Materials Project or the Crystallography Open Database and relaxing it with the learned potential PET-OMat"}, "ground_state": {"method": "r²SCAN", "program": "dft", "energy_above_hull_meV_per_atom": 0, "magnetic_order": "ferromagnetic"}, "notes_on_the_results": {"notes": ["An oxide or a halide without a gap is often a false metal, whose couplings can be far from the real crystal's.", "In this calculation it is a metal.", "All of one atom's couplings add up to: Cr +107 meV. The model fades them out between 12 and 24 Å, and each sum is of the faded ones, though the chief couplings are given whole.", "In the model this order is stable against every small turn, so no spiral, canting or other order lies lower.", "The magnons are from linear spin-wave theory without anisotropy. The higher magnons would be broadened by the electrons' spin flips.", "The response is on a k-mesh of 729 points, with a smearing of 0.1 eV.", "A metal's distant couplings converge slowly. In our test on 142 metals of up to 16 atoms, by the force theorem, a k-mesh 1.5 times as fine, with the couplings faded out by 36 Å, changed the mean-field temperature by a median 1%. It changed those stiffnesses and magnon speeds that we would give as values by a median 3%, and one in ten by over 14%, and it reversed the order's stability against small turns in 9 of the metals."]}, "run_times": {"this_property": ["r²SCAN single point (12 atoms, 5×5×5 k-mesh, spin-polarised, light settings): 17 s on 4 vCPUs (AMD EPYC).", "r²SCAN single point with exchange couplings (12 atoms, 9×9×9 k-mesh, spin-polarised): 4.8 min on 16 vCPUs (Intel Xeon).", "UppASD, classical Heisenberg Monte Carlo temperature scan with the model's ground state and spin waves (2 spins and 978 couplings per cell, supercells of some thousands of spins): 4.1 min on 2 vCPUs (AMD EPYC).", "Together these used 87 vCPU-minutes."]}}